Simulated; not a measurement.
{"formula": "K2Zn2O3", "space_group": "C2/m", "property": "relaxed structure and formation energy", "method": {"name": "r²SCAN", "program": "dft", "known_error": "On oxides and halides in our tests, it missed measured formation enthalpies by 0.07 eV per atom and volumes by 1% on average. Its competing phases and elements may have used any of our builds. Put on one zero, their energies agreed within 0.13 meV per atom in nine of ten, but about one magnetic run in fifty ended in another state."}, "notes": ["A learned potential took the relaxation's first steps, and DFT finished it. No distortion of lower symmetry was looked for, except any that an order of spins or orbitals brings, so the crystal may be unstable against one.", "The hull is built from a list of measured and predicted phases of these elements, in the same method. Most of those were relaxed by a learned potential and then loosely by DFT, which in a few left the potential's cell as it was.", "A label such as O1 counts that element's sites, in the structure's order.", "The formation energy is relative to bcc K, hcp Zn and O₂ molecules.", "The gap of an oxide of Zn, Cd, In or tetravalent Sn in r²SCAN is often half the real one."], "values": {"formation_energy_eV_per_atom": -1.543, "energy_above_hull_meV_per_atom": 6, "cohesive_energy_eV_per_atom": 3.42, "band_gap_eV": 1.99, "gap_is_direct": true, "least_direct_gap_eV": 1.99, "density_g_per_cm3": 4.05, "volume_Å3_per_atom": 15.03, "magnetic_order": "none", "dimensions_of_bonding": 3, "is_polar": false, "nearest_neighbours_Å": {"Zn–O": 1.89, "K–O": 2.63}, "neighbours": {"K": "7 O at 2.63 to 3.20 Å, 1 K at 3.08 Å and 5 Zn (2 at 3.18, 1 at 3.24 and 2 at 3.30 Å) [1 more O at 3.77 Å]", "Zn": "4 O (1 at 1.89, 2 at 2.00 and 1 at 2.11 Å) and 2 Zn at 2.72 Å [ZnO₄ tetrahedron, uneven bonds, angles 97 to 116°]", "O1": "2 Zn at 1.89 Å (180° apart) and 4 K at 2.63 Å", "O2": "3 Zn (2 at 2.00 and 1 at 2.11 Å) and 5 K (2 at 2.90, 2 at 3.08 and 1 at 3.20 Å)"}, "lowest_mixture_of_other_formulas": [{"formula": "K2Zn3O4", "space_group": "C2/c", "share_of_atoms": 0.643, "formation_energy_eV_per_atom": -1.587, "structure_is_from": "the Materials Project"}, {"formula": "K2ZnO2", "space_group": "Ibam", "share_of_atoms": 0.357, "formation_energy_eV_per_atom": -1.481, "structure_is_from": "the Materials Project"}], "energy_above_that_mixture_meV_per_atom": 6}, "structure": {"cell": {"a": 11.236, "b": 3.366, "c": 6.697, "beta": 123.8}, "sites": [["K", "4i", 0.4355, 0, 0.6515], ["Zn", "4i", 0.1902, 0, 0.0805], ["O", "2a", 0, 0, 0], ["O", "4i", 0.1973, 0, 0.7729]], "relaxed_in": "r²SCAN", "before_relaxation": {"source": "a calculated one from the Alexandria database", "space_group": "C2/m", "cell": {"a": 11.496, "b": 3.446, "c": 6.745, "beta": 123.45}, "sites": [["K", "4i", 0.4316, 0, 0.6516], ["Zn", "4i", 0.1881, 0, 0.0755], ["O", "2a", 0, 0, 0], ["O", "4i", 0.2017, 0, 0.7738]]}}, "notes_on_the_results": {"notes": ["Through its 4 O, Zn shares edges with 2 Zn, and corners with 3 Zn (Zn–O–Zn 114 to 180°). That count leaves out K.", "Another structure of this formula, one from the Materials Project in space group P2_1/c, lies 4 meV per atom below the crystal, which counts as a tie, and its volume is about 2% smaller.", "No moments survive from a start with parallel spins.", "The band gap is direct, at Γ."]}, "run_times": {"relaxation_and_ground_state": ["The learned potential PET-MAD, first guess at the structure, which DFT may not use (7 atoms): 12 s on 4 vCPUs (AMD EPYC).", "r²SCAN single point, 2 runs (7 atoms): 12 s (96 k-points, spin-polarised) and 16 s (400 k-points) on 4 vCPUs (Intel Xeon).", "r²SCAN relaxation (7 atoms, 96 k-points, 6 steps): 15 s on 4 vCPUs (Intel Xeon).", "r²SCAN single point with band energies, 3 runs (7 atoms, 96 k-points): from 8 s (bands at 22 k-points) to 15 s (bands at 138 k-points) on 4 vCPUs (Intel Xeon), summing to 31 s.", "Together these used 5.7 vCPU-minutes."]}}